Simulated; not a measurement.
{"subject": "SiGe with C on 6.25% of the Ge sites (1.5×10²¹ cm⁻³)", "series": ["Dopants on 6.25% of the Ge sites of SiGe (1.5×10²¹ cm⁻³)", "C on Ge in SiGe"], "host": {"name": "SiGe", "space_group": "F-43m", "conventional_vectors_ang": {"a": [5.547, 0.0, 0.0], "b": [0.0, 5.547, 0.0], "c": [0.0, 0.0, 5.547]}, "about": "Its lattice was relaxed beforehand in our DFT code, with r²SCAN. It's an ordered model of an alloy whose real crystals are usually disordered.", "conduction_edge_at": "0.83 of the way from Γ to X", "valence_edge_at": "Γ"}, "cell": {"about": "One neutral dopant in a periodic cell with the undoped lattice, so the dopants form an ordered array, all of them substitutional, with no pairs, clusters or compensating defects. It doesn't show whether so much can be dissolved, or how much of it would be active in a real sample. In particular, one neutral dopant can't form a negative DX centre by taking another's electron.", "formula": "Ge15Si16C", "nearest_dopants_apart_ang": 9.6, "vectors_ang": [[-5.547, 5.547, 5.547], [5.547, -5.547, 5.547], [5.547, 5.547, -5.547]]}, "structure": {"method": "r²SCAN in VASP 6.6.1 (our patched build), on a k-mesh of 3×3×3, through Γ, with our own optimiser. PBEsol first relaxed 6 starts with no symmetry in a cell of 64 atoms: the dopant on its site, with its neighbours moved out or in, with a bond broken in either of two ways, and shaken. r²SCAN then relaxed the lowest few there, each with the symmetry that it nearly had, and the best once more with no symmetry and a bond stretched. The lowest, and up to three others that might be lower at this concentration, were then relaxed in this cell. A form with less symmetry is taken only if it's lower by about 0.03 eV. In r²SCAN, a dopant whose valence differs from the replaced atom's began with a moment, and unless one is given lost it, or was lower without it. A hybrid's own relaxation, which wasn't run, might trap a carrier that this leaves free.", "site": "Ge site, beside 4 Si", "point_group": "-43m", "keeps_the_site's_symmetry": true, "dopant's_move_ang": 0.0, "bonds_ang": ["Si 2.033", "Si 2.033", "Si 2.033", "Si 2.033"], "the_replaced_atom's_bonds_ang": ["Si 2.402", "Si 2.402", "Si 2.402", "Si 2.402"], "atoms_near_the_dopant_ang": ["C 0.000 0.000 0.000", "Si 1.173 -1.173 -1.173", "Si -1.173 -1.174 1.173", "Si -1.173 1.173 -1.174", "Si 1.174 1.173 1.173", "Ge 0.011 -2.705 2.705", "Ge 0.011 2.705 -2.705", "Ge -2.705 0.011 2.705", "Ge 2.705 2.705 -0.011", "Ge 2.705 -0.011 2.705", "Ge -2.705 2.705 0.011", "Ge -0.011 2.705 2.705", "Ge -0.011 -2.705 -2.705", "Ge 2.705 0.011 -2.705", "Ge 2.705 -2.705 0.011", "Ge -2.705 -0.011 -2.705", "Ge -2.705 -2.705 -0.011"]}, "lattice_strain": {"method": "r²SCAN in VASP 6.6.1 (our patched build): the doped cell's stress, less the undoped cell's and corrected for the plane waves' cutoff and the forces left on its atoms, over the host's stiffness. This is the strain that would free the cell, to first order, averaged over the dopant's orientations. It includes the free carriers' own effect. The bands below are at the undoped lattice, and the gap's further change is the undoped host's under this strain, in r²SCAN.", "known_error": "Against measured lattices, for 17 dopants in Si, Ge, diamond, GaAs, GaSb and two oxides, the median error in the strain over the dopants' density was 0.25 Å³, or 9%, with every sign right, which passed our check. In those oxides, Nb's in SrTiO₃ was 1% too large, and Sn's in In₂O₃ 37% too small. It has no layered host.", "mean_linear_strain_percent": -1.341, "linear_strain_over_the_dopants'_density_ang3": -9.15, "gap's_further_change_eV": -0.062}, "bands": {"method": "Each method is a self-consistent run in VASP 6.6.1 (our patched build) on the structure above, with a Gaussian smearing of 0.08 eV and no spin–orbit coupling. Our own script unfolds its orbitals by projecting them on the host's Bloch states. A doped cell's band edge is where most of the weight of the host's edge state has gone, so the dopant's own states may lie in the gap beyond it. Where the dopant splits degenerate states, an edge or valley is the mean of those that fold onto one k-point of the cell. Changes are from the same cell with no dopant, and an edge's own shift is against the mean potential at the cores of the host's atoms beyond the dopant's neighbours. A share on an atom is that of the weight within all the atoms' spheres. Carriers count as free where over half of their orbital (or 35%, if that gives a whole number of them) lies on the host's few states nearest the edge, or nearly all on its nearest dozen, and the edge itself holds some. Two filled orbitals that share one such state evenly count as one. The plane waves reach 430 eV, with the PAW files C_GW, Ge_GW and Si_GW.", "known_error": "For 11 isovalent dopants in tetrahedral hosts and In₂O₃, HSE06's change of gap, with the lattice free, always had the measured sign, and a median error of 0.02 eV, or 18% (15 to 34% in the meta-GGAs). It missed our check on the differences between one host's dopants. In our tests on F in ZnO and Al in Si, a cutoff of 620 eV with finer grids moved the meta-GGAs' change of gap, Fermi level and mass by at most 1%. For Al in 54 atoms of Si, a finer k-mesh moved HSE06's by 3%, 1% and under 1%. The array's shape matters. For 147 dopants in two shapes of cell, scaled to one concentration, r²SCAN's change of gap differed by a median of 0.012 eV (28% of it), and for one in ten by over 0.04 eV, or more than its own size.", "HSE06, a screened hybrid": {"k_mesh": "2×2×2, shifted off Γ", "spin": "It was run without spin.", "outcome": "It gives no free carriers.", "undoped_gap_eV": 1.091, "gap_change_eV": -0.009, "conduction_edge": {"shift_eV": -0.038, "weight_kept_percent": 94, "on_the_dopant_percent": 1.8}, "valence_edge": {"shift_eV": -0.029, "weight_kept_percent": 92, "on_the_dopant_percent": 2.3}, "gap_between_the_cell's_filled_and_empty_bands_at_the_k_points_run_eV": 0.958, "next_valleys": [{"band": "conduction", "at": "L", "from_the_edge_when_undoped_eV": 0.426, "change_eV": null}], "conduction_band_at_the_level_that_one_electron_for_each_dopant_would_reach": {"slope_over_the_undoped_band's": 0.96, "at_each_pair_of_k_points": [0.96, 0.95, 0.96, 0.96], "with_only_the_seven_nearest_put_down_to_the_array": 0.94, "with_the_array's_own_slowing": 0.9, "weight_kept_percent": 89, "on_the_dopant_percent": 2.5, "mostly_in_its_shell": "s", "on_the_replaced_atom_when_undoped_percent": 3.3}, "notes": ["The cell's own gap is narrower than that between these edges, since other states lie between them."]}, "r²SCAN, a meta-GGA": {"k_mesh": "6×6×6, shifted off Γ", "spin": "It was run without spin.", "outcome": "It gives no free carriers.", "undoped_gap_eV": 0.774, "gap_change_eV": -0.011, "conduction_edge": {"shift_eV": -0.047, "weight_kept_percent": 93, "on_the_dopant_percent": 1.9}, "valence_edge": {"shift_eV": -0.037, "weight_kept_percent": 91, "on_the_dopant_percent": 2.4}, "gap_between_the_cell's_filled_and_empty_bands_at_the_k_points_run_eV": 0.623, "next_valleys": [{"band": "conduction", "at": "L", "from_the_edge_when_undoped_eV": 0.421, "change_eV": null}], "conduction_band_at_the_level_that_one_electron_for_each_dopant_would_reach": {"slope_over_the_undoped_band's": 0.95, "at_each_pair_of_k_points": [0.95, 0.94, 0.95, 0.96], "with_only_the_seven_nearest_put_down_to_the_array": 0.93, "with_the_array's_own_slowing": 0.89, "weight_kept_percent": 87, "on_the_dopant_percent": 2.9, "mostly_in_its_shell": "s", "on_the_replaced_atom_when_undoped_percent": 3.2}, "notes": ["The cell's own gap is narrower than that between these edges, since other states lie between them."]}, "TASK, a meta-GGA made for band gaps": {"k_mesh": "6×6×6, shifted off Γ", "spin": "It was run without spin.", "outcome": "It gives no free carriers.", "undoped_gap_eV": 1.106, "gap_change_eV": -0.028, "conduction_edge": {"shift_eV": -0.068, "weight_kept_percent": 91, "on_the_dopant_percent": 1.9}, "valence_edge": {"shift_eV": -0.04, "weight_kept_percent": 92, "on_the_dopant_percent": 2.4}, "gap_between_the_cell's_filled_and_empty_bands_at_the_k_points_run_eV": 0.983, "next_valleys": [{"band": "conduction", "at": "L", "from_the_edge_when_undoped_eV": 0.541, "change_eV": null}], "conduction_band_at_the_level_that_one_electron_for_each_dopant_would_reach": {"slope_over_the_undoped_band's": 0.96, "at_each_pair_of_k_points": [0.96, 0.94, 0.96, 0.96], "with_only_the_seven_nearest_put_down_to_the_array": 0.93, "with_the_array's_own_slowing": 0.89, "weight_kept_percent": 86, "on_the_dopant_percent": 2.9, "mostly_in_its_shell": "s", "on_the_replaced_atom_when_undoped_percent": 3.2}, "notes": ["The cell's own gap is narrower than that between these edges, since other states lie between them."]}, "LAK, a meta-GGA made for gaps and bonding": {"k_mesh": "6×6×6, shifted off Γ", "spin": "It was run without spin.", "outcome": "It gives no free carriers.", "undoped_gap_eV": 1.112, "gap_change_eV": -0.018, "conduction_edge": {"shift_eV": -0.042, "weight_kept_percent": 93, "on_the_dopant_percent": 2.2}, "valence_edge": {"shift_eV": -0.024, "weight_kept_percent": 92, "on_the_dopant_percent": 2.3}, "gap_between_the_cell's_filled_and_empty_bands_at_the_k_points_run_eV": 0.944, "next_valleys": [{"band": "conduction", "at": "L", "from_the_edge_when_undoped_eV": 0.451, "change_eV": null}], "conduction_band_at_the_level_that_one_electron_for_each_dopant_would_reach": {"slope_over_the_undoped_band's": 0.95, "at_each_pair_of_k_points": [0.95, 0.93, 0.95, 0.96], "with_only_the_seven_nearest_put_down_to_the_array": 0.92, "with_the_array's_own_slowing": 0.87, "weight_kept_percent": 85, "on_the_dopant_percent": 3.4, "mostly_in_its_shell": "s", "on_the_replaced_atom_when_undoped_percent": 3.3}, "notes": ["The cell's own gap is narrower than that between these edges, since other states lie between them."]}, "agreement": "The methods agree on the number of free carriers. At the undoped lattice the gap changes by no more than 0.01 eV in HSE06, and narrows in r²SCAN, TASK and LAK."}, "run_times": ["PBEsol relaxation of a doped cell in VASP, 6 runs (64 atoms): 233 to 695 s each on 8 vCPUs (AMD EPYC, Intel Xeon).", "r²SCAN relaxation of a doped cell in VASP (64 atoms): 457 s on 16 vCPUs (AMD EPYC).", "r²SCAN relaxation of a doped cell in VASP (64 atoms): 1,287 s on 32 vCPUs (AMD EPYC).", "r²SCAN relaxation of a doped cell in VASP (32 atoms): 433 s on 8 vCPUs (AMD EPYC).", "r²SCAN stress of the doped cell in VASP (32 atoms): 458 s on 8 vCPUs (Intel Xeon).", "r²SCAN stress of the undoped cell in VASP (32 atoms): 654 s on 8 vCPUs (AMD EPYC).", "r²SCAN bands of the doped cell in VASP (32 atoms): 287 s on 16 vCPUs (AMD EPYC).", "r²SCAN bands of the undoped cell in VASP (32 atoms): 226 s on 16 vCPUs (Intel Xeon).", "TASK bands of the doped cell in VASP (32 atoms): 211 s on 16 vCPUs (Intel Xeon).", "TASK bands of the undoped cell in VASP (32 atoms): 378 s on 16 vCPUs (Intel Xeon).", "LAK bands of the doped cell in VASP (32 atoms): 272 s on 16 vCPUs (AMD EPYC).", "LAK bands of the undoped cell in VASP (32 atoms): 258 s on 16 vCPUs (AMD EPYC).", "HSE06 bands of the doped cell in VASP (32 atoms): 819 s on 16 vCPUs (AMD EPYC).", "HSE06 bands of the undoped cell in VASP (32 atoms): 1,478 s on 16 vCPUs (Intel Xeon)."]}